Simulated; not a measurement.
{"property": "core-level binding energies and their shifts (XPS)", "surface": "α-cristobalite SiO₂(101) with 4.9 single silanols per nm²", "species": "MeSO3H (methanesulfonic acid), adsorbed whole. No atom of it is within bonding distance of the surface. It donates 1 hydrogen bond and accepts 2 hydrogen bonds.", "structure_from": "r²SCAN+rVV10 in our DFT code relaxed it, after a search with a learned potential. It's the lowest structure found in which the adsorbate stays whole, and its reactions, which may lead lower, weren't searched for. In that functional it lies at -1.00 eV from the clean slab and the free adsorbate.", "series": ["Core levels after adsorption of MeSO3H on hydroxylated crystalline oxides, changing the oxide", "Core levels after adsorption of MeSO3H on the metals, nitrides and oxides that meet in selective deposition, changing the surface"], "slab": "The slab was cut from the bulk crystal, with two sheets of tetrahedra. Its lowest layers are held at the bulk's places, and their cut bonds are capped with H. Its top was annealed with the learned potential PET-MAD-S 1.6, and r²SCAN+rVV10 then chose among several forms. Here its cell has 67 O, 32 Si, 20 H, C and S in all, on 1.63 nm², which makes 0.61 of the added species per nm².", "definition": "A binding energy is the energy that takes one electron out of that atom's core shell, with the other electrons relaxed and the nuclei held, as in the main line of an X-ray photoelectron spectrum (XPS). It counts from the clean face's vacuum level, with the substrate's own lines held where they are on the clean face, as spectra are aligned in practice. A measured spectrum counts from the sample's Fermi level, and so lies several eV lower, so it's the distances between the lines here, the substrate's included, that compare with one. A shift is this line less the other, so that a positive one is a higher binding energy. Its initial-state part is the change in the depth of the shell's Kohn–Sham level without a hole, and its final-state part is the rest, which is negative where the hole is better screened. Satellites, multiplets and vibrations are left out.", "method": "Plane-wave PAW DFT in VASP 6.6.1, in r²SCAN, HSE06 and PBEsol, all on that one structure, with a cutoff of 450 eV, real-space projectors, Gaussian smearing of 0.05 eV, the Γ point, and the Coulomb kernel cut off across the vacuum. The PAW files are O, Si_GW, H, C and S_GW. Each energy is the difference of two self-consistent total energies, with and without the hole (ΔSCF). The hole is spherical and has no spin, and the rest of the core is frozen. The runs have no spin. The electron leaves the slab. Our own classical correction turns the thin slab, with a hole in every cell, into a thick solid with one hole. It treats the hole as a charge in a layered dielectric (after Komsa and Pasquarello, Phys. Rev. Lett. 110, 095505, 2013), whose permittivity is the slab's own answer to a field in r²SCAN. With a hole the bands' fillings are held, with few or no empty bands, so VASP's warnings of too few bands and of their order are expected. The energy is minimised until a step gains under 3 meV, or for at most 16 steps (twice, if those still gain over 30), in PBEsol from the ground state's orbitals, and then in each other functional from the last one's. That aims at the state which grows out of the ground state, though where the hole pulls an empty level down, electrons can drift into it. Charges are Bader's, from critic2, and count the hole's own. They're only a rough guide to a shift, since a hole makes its atom's basin swell, and the border between two atoms of one element moves easily. So a species' gain of Bader electrons overstates what the hole draws from the slab, most of all where its atom is bonded to the surface. A bond here is a distance within about 0.4 Å of the sum of two covalent radii.", "scale": "The calculation gives only differences, so each functional is made to match one measured line of each element, which no shift depends on: S 2p3/2 at 170.2 eV in H2S gas (as given by Jolly, 1980); O 1s at 539.9 eV in H2O gas (as given by Ozaki et al., 2016); C 1s at 290.84 eV in CH4 gas (as given by Wang and Chong, 2025); Si 2p3/2 at 107.1 eV in SiH4 gas (our estimate from the 107.3 eV that Ozaki et al., 2016 give for Si 2p, which we take for the doublet's centre).", "known_errors": "Our lab check was on OH, water and small molecules on oxides, half of them on TiO₂. r²SCAN missed 14 measured shifts between two lines of one element in one sample by 0.30 eV on average, or 11% of their mean size (HSE06 by 0.31 eV and PBEsol by 0.29 eV), and by 1.1 at most, and had the right sign in 14 of the 14 of 0.2 eV or more. It missed 4 distances between lines of unlike elements by 0.34 eV on average, or 0.16% (HSE06 by 0.26 eV and PBEsol by 0.53 eV), and by 0.5 at most. That met our own marks. It had no case like this one, with such a species on this sort of substrate, so these values' errors may be larger. On the molecules by which we chose the PAW files, r²SCAN's shifts differed on average from those of all-electron PySCF, whose whole core relaxes, by 0.29 eV for S (6%; 6 molecules; 0.05 eV in the final-state part alone), 0.03 eV for O (2%; 8 molecules; 0.05 eV in the final-state part alone), 0.05 eV for C (1%; 10 molecules; 0.03 eV in the final-state part alone) and 0.18 eV for Si (7%; 6 molecules; 0.11 eV in the final-state part alone). In tests on a few insulators and semiconductors, a line moved by 0.03 eV on average and 0.16 at most with the holes twice as far apart, at the same coverage (21 holes, in PBEsol); by 0.03 eV on average and 0.10 at most with a thicker slab (9 holes, in PBEsol); by 0.01 eV on average and 0.08 at most with a finer k-mesh (15 holes, in PBEsol); by 0.03 eV on average and 0.13 at most with a cutoff of 600 eV and exact projectors (9 holes, in r²SCAN). Between our thin slabs of one compound, the distance of the substrate's own lines from each other varies by up to about 0.4 eV (0.7 in SrTiO₃). No shift of a surface species from a free molecule was checked against measurements, and such a one also has the error of the face's vacuum level. The lines are for this coverage, and include the field of the species in the other cells. In three PBEsol tests outside metals, a quarter of the coverage moved a line by 0.14 to 0.37 eV, or 14 to 27% of the species' change to the vacuum level. A line also depends on its structure: bonds 0.02 Å shorter moved one molecule's Hf 4f by 0.22 eV.", "substrate": {"about": "Its own lines are of a hole on one atom near the clean slab's middle, which is only 4 Å under its outermost atoms, moved by their initial-state shifts to the mean of that element's atoms there.", "binding_energy_eV": {"Si 2p3/2": {"r²SCAN": 108.64, "HSE06": 108.69, "PBEsol": 108.4}, "O 1s": {"r²SCAN": 537.97, "HSE06": 537.95, "PBEsol": 537.94}}, "electronic_permittivity_in_the_slab's_middle_in_r²SCAN": 2.2, "change_of_the_vacuum_level_from_the_clean_face's_in_r²SCAN_eV": 0.43}, "lines": [{"line": "S 2p3/2", "atom": "S1", "which_is": "S in MeSO3H (which has no bond to the surface), bonded to 3 O and C", "atoms_like_it_with_itself": 1, "bond_lengths_ang": {"O": [1.42, 1.46, 1.56], "C": [1.77]}, "height_over_the_clean_face's_outermost_heavy_atom_ang": 2.2, "binding_energy_eV": {"r²SCAN": 174.35, "HSE06": 174.55, "PBEsol": 173.99}, "shifts": [{"from": "free MeSO3H's S bonded to 3 O and C", "eV": {"r²SCAN": -0.52, "HSE06": -0.53, "PBEsol": -0.56}, "initial-state_part_in_r²SCAN_eV": 0.27, "final-state_part_in_r²SCAN_eV": -0.79}], "in_r²SCAN": {"bader_charge_without_and_with_the_hole_e": [3.19, 2.36], "species'_gain_of_bader_electrons_with_the_hole": 0.08, "correction_for_the_hole's_images_already_included_eV": 2.28}}, {"line": "O 1s", "atom": "O2", "which_is": "O in MeSO3H (which has no bond to the surface), bonded to S", "atoms_like_it_with_itself": 1, "bond_lengths_ang": {"S": [1.42]}, "height_over_the_clean_face's_outermost_heavy_atom_ang": 3.5, "binding_energy_eV": {"r²SCAN": 537.81, "HSE06": 537.81, "PBEsol": 537.85}, "shifts": [{"from": "the substrate's own line", "eV": {"r²SCAN": -0.16, "HSE06": -0.14, "PBEsol": -0.09}, "initial-state_part_in_r²SCAN_eV": -0.44, "final-state_part_in_r²SCAN_eV": 0.28}, {"from": "free MeSO3H's O bonded to S", "eV": {"r²SCAN": -0.59, "HSE06": -0.59, "PBEsol": -0.63}, "initial-state_part_in_r²SCAN_eV": 0.09, "final-state_part_in_r²SCAN_eV": -0.68}], "in_r²SCAN": {"bader_charge_without_and_with_the_hole_e": [-1.31, -0.71], "species'_gain_of_bader_electrons_with_the_hole": 0.07, "correction_for_the_hole's_images_already_included_eV": 2.33}}, {"line": "O 1s", "atom": "O3", "which_is": "O in MeSO3H (which has no bond to the surface), bonded to S", "atoms_like_it_with_itself": 1, "bond_lengths_ang": {"S": [1.46]}, "hydrogen_bonds": ["accepted from O, 1.97 Å from the H", "accepted from O, 1.72 Å from the H"], "height_over_the_clean_face's_outermost_heavy_atom_ang": 1.2, "binding_energy_eV": {"r²SCAN": 537.99, "HSE06": 537.98, "PBEsol": 538.02}, "shifts": [{"from": "the substrate's own line", "eV": {"r²SCAN": 0.02, "HSE06": 0.02, "PBEsol": 0.08}, "initial-state_part_in_r²SCAN_eV": 0.01, "final-state_part_in_r²SCAN_eV": 0.01}, {"from": "free MeSO3H's O bonded to S (the one at 538.48 eV in r²SCAN, 1.43 Å from its heavy neighbour)", "eV": {"r²SCAN": -0.5, "HSE06": -0.52, "PBEsol": -0.54}, "initial-state_part_in_r²SCAN_eV": 0.45, "final-state_part_in_r²SCAN_eV": -0.95}], "in_r²SCAN": {"bader_charge_without_and_with_the_hole_e": [-1.36, -0.76], "species'_gain_of_bader_electrons_with_the_hole": 0.09, "correction_for_the_hole's_images_already_included_eV": 2.24}}, {"line": "C 1s", "atom": "C4", "which_is": "C in MeSO3H (which has no bond to the surface), bonded to 3 H and S", "atoms_like_it_with_itself": 1, "bond_lengths_ang": {"H": [1.09, 1.09, 1.09], "S": [1.77]}, "height_over_the_clean_face's_outermost_heavy_atom_ang": 1.4, "binding_energy_eV": {"r²SCAN": 291.29, "HSE06": 291.36, "PBEsol": 291.21}, "shifts": [{"from": "free MeSO3H's C bonded to 3 H and S", "eV": {"r²SCAN": -0.85, "HSE06": -0.84, "PBEsol": -0.89}, "initial-state_part_in_r²SCAN_eV": -0.04, "final-state_part_in_r²SCAN_eV": -0.81}], "in_r²SCAN": {"bader_charge_without_and_with_the_hole_e": [-0.21, -1.2], "species'_gain_of_bader_electrons_with_the_hole": 0.06, "correction_for_the_hole's_images_already_included_eV": 2.23}}, {"line": "O 1s", "atom": "O5", "which_is": "O in MeSO3H (which has no bond to the surface), bonded to H and S", "atoms_like_it_with_itself": 1, "bond_lengths_ang": {"H": [1.0], "S": [1.56]}, "hydrogen_bonds": ["donated to O, 1.61 Å from the H"], "height_over_the_clean_face's_outermost_heavy_atom_ang": 2.3, "binding_energy_eV": {"r²SCAN": 539.18, "HSE06": 539.21, "PBEsol": 539.11}, "shifts": [{"from": "the substrate's own line", "eV": {"r²SCAN": 1.21, "HSE06": 1.26, "PBEsol": 1.17}, "initial-state_part_in_r²SCAN_eV": 0.91, "final-state_part_in_r²SCAN_eV": 0.3}, {"from": "free MeSO3H's O bonded to H and S", "eV": {"r²SCAN": -1.12, "HSE06": -1.11, "PBEsol": -1.14}, "initial-state_part_in_r²SCAN_eV": -0.24, "final-state_part_in_r²SCAN_eV": -0.88}], "in_r²SCAN": {"bader_charge_without_and_with_the_hole_e": [-1.32, -0.84], "species'_gain_of_bader_electrons_with_the_hole": 0.1, "correction_for_the_hole's_images_already_included_eV": 2.27}}], "agreement_of_the_functionals": {"shifts_whose_sign_they_agree_on": 6, "shifts_whose_sign_they_disagree_on": 0, "other_shifts_within_0.1_eV_of_zero_in_one_or_more": 2, "their_mean_span": "0.05 eV, or 9% of the shifts' mean size"}, "clean_face's_top_atoms'_binding_energies_in_r²SCAN_eV": ["O bonded to H and Si, 0.3 Å deep: 538.52", "O bonded to 2 Si, 1.3 Å deep: 538.13", "O bonded to 2 Si, 1.9 Å deep: 538.04", "O bonded to 2 Si, 2.9 Å deep: 537.98"], "structure": {"about": "In Å, with z along the outward normal. The atoms with lines are numbered, and the rest of the species and the slab's nearest atoms follow.", "cell_ang": [[12.857, 0.0, 0.0], [-2.052, 12.692, 0.0], [0.0, 0.0, 22.0]], "atoms": ["S1 0.00 0.00 0.00", "O2 -0.41 0.37 1.31", "O3 -0.99 -0.54 -0.92", "C4 0.76 1.38 -0.80", "O5 1.15 -1.04 0.12", "H 1.57 1.73 -0.17", "H -0.01 2.15 -0.90", "H 1.12 1.08 -1.78", "H 1.24 -1.57 -0.73", "O 1.33 -2.28 -2.17", "H -2.15 0.52 -1.62", "H -1.79 -2.02 -1.95", "H 1.29 -3.25 -2.19", "O -2.74 1.15 -2.08", "O 2.72 -0.47 -3.48", "O -1.04 2.75 -3.44", "O -2.49 -2.53 -2.38", "O 0.14 -0.63 -3.89", "Si 1.47 -1.49 -3.60", "O 1.48 2.90 -4.13", "Si -2.32 1.76 -3.51", "O 3.27 3.90 -2.43"]}, "run_times": ["the ground state of a slab in VASP, in PBEsol and then r²SCAN and then HSE06, with its answer to a field (121 atoms): 1,102 s on 16 vCPUs (AMD EPYC).", "a core hole of a slab in VASP, in PBEsol and then r²SCAN and then HSE06, 5 runs (121 atoms): 654 to 1,129 s each on 16 vCPUs (AMD EPYC, Intel Xeon)."]}